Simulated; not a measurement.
{"formula": "Sr2Sb", "space_group": "I4/mmm", "property": "surface energy and work function", "of": {"face": "(1 0 1)", "termination": "half a plane of Sr, with Sr at 0.86 Å and Sb at 1.76 Å beneath it as cut"}, "method": {"name": "r²SCAN+rVV10 on a slab", "program": "dft", "known_error": "In our r²SCAN tests, work functions were 0.2 eV too low on average and up to 0.7 (37 faces of 16 crystals), and five elements' mean surface energies within 21% of measurement; compounds' are untested."}, "notes": ["The surface stress is rough: in our test on one face of a metal, it went from 0.8 to 1.9 N/m with the mesh and the thickness.", "The cut leaves half of one plane on each side, and a face that ends in a whole plane can have very different values.", "The cut breaks 13.0 Sr–Sb (3.46 to 3.62 Å) and 13.0 Sr–Sr (3.54 to 4.03 Å) bonds per nm², for the two new faces together.", "The slab is bare and stoichiometric. A learned potential (PET-OMat) chose its cut and starting positions, from which r²SCAN+rVV10 relaxed it. A reconstruction may have been missed, and no other thickness was tried.", "The values leave out spin–orbit coupling."], "structure": {"cell": {"a": 5.008, "c": 17.744}, "sites": [["Sr", "4c", 0, 0.5, 0], ["Sr", "4e", 0, 0, 0.1779], ["Sb", "4e", 0, 0, 0.3652]], "relaxed_in": "r²SCAN+rVV10", "starting_structure": "a calculated one from the Materials Project", "slab": {"atoms": 36, "thickness_A": 14.5, "surface_cell": {"a": 5.01, "b": 18.44, "gamma": 90.0}}}, "values": {"surface_energy_J_per_m2": 0.61, "work_function_eV": 2.41, "tensile_surface_stress_averaged_over_directions_N_per_m": 0.6, "outer_atoms_move_out_from_slab_middle_A": {"Sr": 0.44}}, "ground_state": {"method": "r²SCAN+rVV10", "program": "dft", "energy_above_hull_meV_per_atom": 30, "magnetic_order": "none"}, "notes_on_the_results": {"notes": ["Another cut of this face gives 0.61 J/m², as the mean of its two sides."]}, "run_times": {"this_property": ["The learned potential PET-OMat, first guess at the structure, which DFT may not use (6 atoms): 8 s on 4 vCPUs (Intel Xeon).", "The learned potential PET-OMat, screening and relaxations of candidate slabs, 4 runs (at most 112 atoms): from 23 s (1 face) to 1.9 min (12 faces) on 16 vCPUs, summing to 3.9 min.", "r²SCAN+rVV10 relaxation in a fixed cell, 5 runs (cell with vacuum): from 12 s (12 atoms, 64 k-points, 4 steps) to 2.0 min (48 atoms, 16 k-points, 5 steps) on 16 vCPUs (AMD EPYC), summing to 6.6 min.", "r²SCAN+rVV10 single point, 6 runs: from 12 s (12 atoms, 121 k-points, cell with vacuum) to 2.2 min (24 atoms, 55 k-points, cell with vacuum) on 16 vCPUs (AMD EPYC), summing to 6.0 min.", "r²SCAN+rVV10 single point, 4 runs: from 39 s (6 atoms, 968 k-points) to 2.1 min (6 atoms, 924 k-points) on 4 vCPUs, summing to 5.2 min.", "Together these used 4.7 vCPU-hours.", "These runs were for 5 cuts of its faces together."]}}